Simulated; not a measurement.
{"formula": "Cu4ZrTe4", "space_group": "I-42m", "property": "Raman spectrum", "method": {"name": "harmonic modes at Γ, from force constants by displacements in r²SCAN+rVV10, and Born charges and Raman tensors by perturbation theory in r²SCAN, with Placzek's formula for a powder's areas at 532 nm and 300 K, off resonance", "program": "The DFT code, with our own scripts for the modes, their symmetries and their areas", "known_error": "In our tests on 40 insulators, half of 110 measured Raman lines were met within 1.4%, and nine in ten within 7%; the line of largest area was the one that is measured strongest in 8 of 10 crystals (whose spectra we took from memory), and no efficiency was set against a measured one."}, "notes": ["Strongest means of largest area. Widths aren't calculated, and a narrow line may stand taller.", "Only a few kinds of bond are examined in naming a mode's motion, so it may also stretch others.", "Polar modes are given at their transverse frequencies, with only the Raman area that is scattered within about 15 cm⁻¹ of those. Their longitudinal and oblique waves scatter at other frequencies, and are left out of the lines, the total and the shares.", "Copper's filled 3d levels lie too high in r²SCAN, which often makes the gap far too narrow, so the electrons' response may be several times too large.", "Stability away from Γ wasn't calculated.", "The values leave out spin–orbit coupling.", "The remaining notes are on the crystal's structure and ground state.", "r²SCAN+rVV10 puts Cu's and Ag's filled d levels too high, so such a compound's gap is typically 0.6 to 1.1 eV too narrow, and can close."], "caution": "Some of these results are doubtful; see the notes after them.", "structure": {"cell": {"a": 5.987, "c": 12.25}, "sites": [["Cu", "4c", 0, 0.5, 0], ["Cu", "4e", 0, 0, 0.2343], ["Zr", "2a", 0, 0, 0], ["Te", "8i", 0.2355, 0.2355, 0.3716]], "relaxed_in": "r²SCAN+rVV10", "starting_structure": "a calculated one from the Alexandria database"}, "values": {"lines_allowed_by_symmetry": 15, "strongest_line_cm-1": 201, "strongest_line_percent_of_area": 47, "strongest_line_efficiency_1e-9_per_cm_per_sr": 9400, "total_efficiency_1e-9_per_cm_per_sr": 20000, "lines": [{"frequency_cm-1": 62, "symmetry": "E", "area_percent_of_strongest": "<1", "kinetic_energy_and_motion": "Te 64%, Cu 36%"}, {"frequency_cm-1": 87, "symmetry": "E", "area_percent_of_strongest": "<1", "kinetic_energy_and_motion": "Te 49%, Cu 45%"}, {"frequency_cm-1": 102, "symmetry": "A1", "area_percent_of_strongest": 7, "kinetic_energy_and_motion": "Te 59%, Cu 41%"}, {"frequency_cm-1": 111, "symmetry": "B1", "area_percent_of_strongest": 10, "kinetic_energy_and_motion": "Te 100%"}, {"frequency_cm-1": 112, "symmetry": "B2", "area_percent_of_strongest": 8, "kinetic_energy_and_motion": "Te 56%, Zr 26%, Cu 19%"}, {"frequency_cm-1": 116, "symmetry": "E", "area_percent_of_strongest": 43, "kinetic_energy_and_motion": "Cu 53%, Zr 25%, Te 22%; stretches Cu–Te"}, {"frequency_cm-1": 126, "symmetry": "E", "area_percent_of_strongest": 8, "kinetic_energy_and_motion": "Cu 93%"}, {"frequency_cm-1": 137, "symmetry": "B2", "area_percent_of_strongest": 1, "kinetic_energy_and_motion": "Cu 75%, Te 25%; stretches Cu–Te"}, {"frequency_cm-1": 142, "symmetry": "A1", "area_percent_of_strongest": 9, "kinetic_energy_and_motion": "Te 65%, Cu 35%"}, {"frequency_cm-1": 148, "symmetry": "E", "area_percent_of_strongest": 11, "kinetic_energy_and_motion": "Cu 70%, Te 29%; stretches Cu–Te"}, {"frequency_cm-1": 160, "symmetry": "B2", "area_percent_of_strongest": 12, "kinetic_energy_and_motion": "Cu 73%, Te 23%; stretches Cu–Te"}, {"frequency_cm-1": 165, "symmetry": "E", "area_percent_of_strongest": "<1", "kinetic_energy_and_motion": "Cu 68%, Te 30%; stretches Cu–Te"}, {"frequency_cm-1": 201, "symmetry": "A1", "area_percent_of_strongest": 100, "kinetic_energy_and_motion": "Te 76%, Cu 24%; stretches Cu–Te"}, {"frequency_cm-1": 249, "symmetry": "E", "area_percent_of_strongest": 1, "kinetic_energy_and_motion": "Zr 55%, Te 39%; stretches Zr–Te"}, {"frequency_cm-1": 254, "symmetry": "B2", "area_percent_of_strongest": "<1", "kinetic_energy_and_motion": "Zr 60%, Te 36%; stretches Zr–Te"}], "optical_modes_by_where_symmetry_allows_them": {"Raman": "3A1 + B1", "Raman and infrared": "4B2 + 7E", "neither Raman nor infrared": "2A2"}, "mean_electronic_permittivity": 10.35}, "ground_state": {"method": "r²SCAN+rVV10", "program": "dft", "energy_above_hull_meV_per_atom": 58, "magnetic_order": "none"}, "notes_on_the_results": {"notes": ["In the vibration at 201 cm⁻¹, with the largest move of an atom taken as 0.1 Å, the first-order changes of length include −0.10 to +0.15 Å for Cu–Te (2.59 to 2.64 Å long, and changing most at 2.61) and −0.09 Å for Zr–Te (2.74 Å long).", "For the three strongest lines, the sites with at least 15% of the kinetic energy are: Te (76%) and Cu2 (24%) in the A1 line at 201 cm⁻¹; Cu2 (39%), Zr (25%) and Te (22%) in the E line at 116 cm⁻¹; Cu2 (63%) and Te (23%) in the B2 line at 160 cm⁻¹. An element's sites are numbered in the structure's order.", "With a least direct gap of only 1.56 eV in r²SCAN+rVV10, the Raman strengths are rough, and in our test a gap of 1.2 eV gave ZnO the wrong strongest line. They grow fast as a gap narrows, so any error in the gap shows in them, and a laser of 2.33 eV that is near the real gap, or above it, gives other strengths, by resonance."]}, "run_times": {"this_property": ["r²SCAN+rVV10 finite-difference Γ-point phonons with their ground state (9 atoms, 75 k-points): 50 s on 16 vCPUs (AMD EPYC).", "r²SCAN DFPT permittivity and Born charges with their ground state (9 atoms, 75 k-points, further k-points of its own for the field's response): 49 s on 4 vCPUs (Intel Xeon 6975P-C).", "r²SCAN DFPT Raman tensors and χ⁽²⁾ with their ground state (9 atoms, 4×4×4 k-mesh, 7×7×7 k-mesh for the density and further k-points of its own for the field's response): 6.8 min on 16 vCPUs (Intel Xeon).", "Together these used 2.1 vCPU-hours."]}}